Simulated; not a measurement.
{"formula": "Ba2CaS3", "space_group": "P-3m1", "property": "effective masses", "method": {"name": "r²SCAN+rVV10 without spin–orbit coupling or phonons, as the bare bands' conductivity masses, averaged over each edge's carriers at 300 K", "program": "The DFT code and BoltzTraP2 26.3.1", "known_error": "In our tests against HSE06 with spin–orbit coupling, r²SCAN's mean masses were 8% off for the electrons of 12 semiconductors and 13% off for the holes of nine, which were mostly too light."}, "notes": ["A carrier's mass is the harmonic mean over directions.", "The distance to the next band is the least at one k-point, among the states within 0.1 eV of the edge.", "The remaining notes are on the crystal's structure and ground state.", "The gap in r²SCAN+rVV10 is typically 20 to 30% too narrow, by our tests."], "values": {"electron_mass_mₑ": 0.44, "electron_masses_by_direction_mₑ": {"in the ab plane": 0.44, "along c": 0.45}, "electron_density_of_states_mass_mₑ": 1.1, "effective_density_of_conduction_states_at_300_K_per_cm3": 2.8e+19, "conduction_bottom_at": "M", "distance_to_the_next_conduction_band_eV": 1.51, "hole_mass_mₑ": 1.0, "hole_masses_by_direction_mₑ": {"in the ab plane": 1.1, "along c": 0.87}, "hole_density_of_states_mass_mₑ": 1.0, "effective_density_of_valence_states_at_300_K_per_cm3": 2.6e+19, "valence_top_at": "Γ", "distance_to_the_next_valence_band_eV": 0.03}, "structure": {"cell": {"a": 4.341, "c": 10.723}, "sites": [["Ba", "2d", "1/3", "2/3", 0.3216], ["Ca", "1a", 0, 0, 0], ["S", "1b", 0, 0, 0.5], ["S", "2d", "1/3", "2/3", 0.8567]], "relaxed_in": "r²SCAN+rVV10", "starting_structure": "a calculated one from the Open Quantum Materials Database"}, "ground_state": {"method": "r²SCAN+rVV10", "program": "dft", "energy_above_hull_meV_per_atom": 46, "magnetic_order": "none"}, "run_times": {"this_property": ["r²SCAN+rVV10 single point with band energies, 2 runs (6 atoms, 81 k-points): 8 s (bands at 36 k-points) and 9 s (bands at 50 k-points) on 4 vCPUs (AMD EPYC).", "r²SCAN+rVV10 single point with band energies, 4 runs (6 atoms, 81 k-points): from 5 s (bands at 217 k-points) to 11 s (bands at 320 k-points) on 16 vCPUs (AMD EPYC), summing to 30 s.", "BoltzTraP2, band interpolation and Boltzmann transport (6 atoms, 5 bands, 518 irreducible k-points): 30 s on 4 vCPUs (Intel Xeon).", "Together these used 11 vCPU-minutes."]}}